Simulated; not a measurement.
{"formula": "CoAuO2", "space_group": "R-3m", "property": "refractive index and optical absorption", "method": {"name": "r²SCAN+U by independent particles, moved to HSE06's gap, without excitons, local fields, phonons or spin–orbit coupling", "program": "dft", "known_error": "In our tests on 54 crystals with direct gaps over 1.2 eV, it missed the refractive index measured below the gap by 3% on average, while Abbe numbers were about a quarter too high, and absorption near the edge was often only half the measured."}, "notes": ["The onsets share the error of HSE06's gap. In our tests on eight compounds of Cr, Fe, Co or Ni without moments, HSE06's gap was always wider than the measured one, by 0.5 to 2.3 eV, about as much as it lay above plain r²SCAN's.", "Coordinates of k are in the reciprocal axes of the conventional cell.", "The remaining notes are on the crystal's structure and ground state.", "In a compound of low-spin Fe, Co or Ni without moments, the gap in r²SCAN+U can be too wide as well as too narrow.", "With spin–orbit coupling a gap in r²SCAN+U is usually too narrow, so it needn't be nearer the real one than the gap without."], "caution": "Some of these results are doubtful; see the notes after them.", "structure": {"cell": {"a": 2.891, "c": 18.217}, "sites": [["Co", "3a", 0, 0, 0], ["Au", "3b", 0, 0, 0.5], ["O", "6c", 0, 0, 0.3855]], "relaxed_in": "r²SCAN+U (U = 2.3 eV on Co)", "starting_structure": "a calculated one from the Materials Project"}, "values": {"refractive_index_at_long_wavelengths": 3.26, "electronic_permittivity": 10.6, "refractive_index_at_589_nm": 4.17, "refractive_index_at_589_nm_by_polarisation": {"across c": 4.49, "along c": 3.41}, "birefringence_at_long_wavelengths": 0.466, "birefringence_at_589_nm": 1.082, "abbe_number": null, "onset_of_direct_absorption_at_1_per_μm_eV": 2.36, "onset_above_band_gap_eV": 0.98, "onset_of_direct_absorption_at_10_per_μm_eV": 2.36, "direct_absorption_at_589_nm_per_μm": 0, "efficiency_of_an_ideal_solar_cell_0.5_μm_thick_by_direct_absorption_percent": 7.8}, "ground_state": {"method": "r²SCAN+U", "program": "dft", "energy_above_hull_meV_per_atom": 0, "magnetic_order": "none"}, "notes_on_the_results": {"notes": ["Every transition is moved up by 0.78 eV, which makes the least direct gap 2.36 eV, as in HSE06. The band gap in HSE06 is 1.38 eV, and without phonons nothing is absorbed between the two.", "The transition across r²SCAN+U's least direct gap, at a point near k = (0, 0.43, 0.95), is allowed: its Kane energy 2|p|²/m is 2.25 eV, as a mean over polarisations (3.4 across c and 0.00 along c).", "The polarisations' onsets lie close together: their spread, from where one reaches 1 per μm to where all do, is 0.05 eV.", "Up to 9 eV, the mean ε₂, smoothed, has peaks of 21 at 2.6 eV, 10 at 3.8 eV and 13 at 4.9 eV.", "The mean index rises by 0.9990 from 656 to 486 nm, for an Abbe number of 3.2, which doesn't count, since the crystal absorbs at or near those wavelengths.", "Sunlight (AM1.5G) offers 33.7 mA/cm² above the band gap of 1.38 eV, of which a film 500 nm thick on a mirror, with no reflection at its front, absorbs 8.1 by direct transitions. With only the radiative loss of a perfect absorber with that gap, a film's efficiency would be 7.8%. With so indirect a gap a real film also absorbs with a phonon's help, as silicon does, and could be far more efficient.", "Spin–orbit coupling, which is left out, narrows the least direct gap by 0.13 eV, and may move the onsets by as much.", "If this gap lies between the filled and the empty d levels of Co, HSE06 may overstate it, since in pyrite it sets such levels over 1 eV farther apart than GW does (Zhang and Jiang, 2021, Front. Chem. 9, 747972). The onsets would then be too high, and the index too low."]}, "run_times": {"this_property": ["HSE06 single point with band energies (4 atoms, 432 k-points, bands at 5 k-points): 10 s on 16 vCPUs (AMD EPYC).", "r²SCAN+U single point with independent-particle optics, 2 runs (4 atoms, 1,024 k-points): 10 s (1 k-point for the optics, 12 empty bands) and 3.5 min (17 empty bands) on 4 vCPUs (AMD EPYC).", "Together these used 18 vCPU-minutes."]}}